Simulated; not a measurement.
{"formula": "CsCuAlF6", "space_group": "Pnma", "property": "phonon spectrum", "method": {"name": "harmonic phonons by finite displacements in r²SCAN", "program": "Our DFT code for the forces and phonopy 4.13 for the interpolation, with our own scripts for the force constants and sums", "known_error": "In our tests of r²SCAN, 11 of 136 crystals with a measured structure had an imaginary mode, and in 7 crystals whose lowest mode was at 20i to 73i cm⁻¹, VASP's lay within 9 cm⁻¹ of it."}, "notes": ["The force constants are from frozen waves at 8 distinct wavevectors, on a superlattice that is at least 13 Å across.", "The LO–TO splitting is from Born charges and ε∞ found by perturbation theory in our DFT code with PBEsol+U, on the crystal as relaxed in PBEsol+U, with a U of 7 eV on Cu, so the longitudinal modes and the highest frequency are less sure than the rest.", "The optical frequencies at Γ are without the shift of the longitudinal modes.", "The zone's boundary is listed only where a wave doubles the cell.", "The dispersion's lines are in the reciprocal axes of the conventional cell, and run from Γ up to the wave that doubles the primitive cell. A point with * is interpolated, which is least sure for the lowest branches, and can make a real mode imaginary. At ζ = 0 the longitudinal modes have their shift for that direction. Only the lowest and the highest modes are listed, and … stands for the rest.", "A negative frequency is an imaginary one.", "Wavevectors q are in the reciprocal axes of the conventional cell.", "The remaining notes are on the crystal's structure and ground state.", "r²SCAN can choose the wrong magnetic order, or give one to a crystal that really has none."], "caution": "Some of these results are doubtful; see the notes after them.", "values": {"has_imaginary_modes": true, "most_imaginary_frequency_cm-1": -45, "most_imaginary_at": "Γ", "highest_frequency_cm-1": 696, "optical_frequencies_at_gamma_cm-1": [-45, 47, 47, 55, 55, 56, 57, 59, 62, 64, 65, 69, 70, 73, 93, 95, 96, 105, 115, 125, 125, 126, 127, 134, 138, 140, 141, 147, 156, 158, 159, 165, 168, 170, 173, 174, 180, 184, 202, 203, 211, 215, 221, 223, 226, 227, 231, 231, 241, 246, 256, 257, 264, 266, 267, 279, 287, 311, 317, 319, 324, 325, 329, 330, 334, 342, 344, 346, 350, 353, 364, 368, 378, 389, 396, 400, 401, 403, 403, 410, 419, 423, 425, 437, 440, 489, 516, 518, 533, 549, 550, 560, 564, 566, 566, 571, 572, 599, 606, 608, 610, 617, 617, 654, 690], "highest_longitudinal_frequency_at_gamma_cm-1": 696, "frequencies_at_zone_boundary_cm-1": {"q = (0, 0, 1/2)": [-15, -15, 35, 35, 53, 53, 54, 54, 55, 55, 63, 63, 65, 65, 71, 71, 91, 91, 101, 101, 106, 106, 115, 115, 134, 134, 145, 145, 145, 145, 150, 150, 155, 155, 164, 164, 174, 174, 180, 180, 189, 189, 200, 200, 220, 220, 229, 229, 235, 235, 240, 240, 249, 249, 262, 262, 265, 265, 279, 279, 318, 318, 323, 323, 327, 327, 330, 330, 344, 344, 355, 355, 360, 360, 373, 373, 394, 394, 408, 408, 411, 411, 417, 417, 417, 417, 422, 422, 504, 504, 519, 519, 552, 552, 561, 561, 567, 567, 592, 592, 598, 598, 608, 608, 635, 635, 687, 687], "q = (1/2, 0, 0)": [-3, -3, 43, 43, 47, 47, 51, 51, 58, 58, 64, 64, 70, 70, 82, 82, 96, 96, 97, 97, 109, 109, 115, 115, 125, 125, 136, 136, 142, 142, 156, 156, 159, 159, 169, 169, 173, 173, 188, 188, 190, 190, 201, 201, 205, 205, 214, 214, 219, 219, 247, 247, 255, 255, 266, 266, 269, 269, 305, 305, 320, 320, 324, 324, 327, 327, 328, 328, 335, 335, 350, 350, 352, 352, 368, 368, 376, 376, 398, 398, 401, 401, 421, 421, 434, 434, 435, 435, 518, 518, 521, 521, 552, 552, 558, 558, 567, 567, 592, 592, 597, 597, 609, 609, 644, 644, 673, 673], "q = (0, 1/2, 0)": [33, 33, 51, 51, 52, 52, 53, 53, 57, 57, 60, 60, 68, 68, 68, 68, 78, 78, 94, 94, 98, 98, 114, 114, 124, 124, 125, 125, 145, 145, 153, 153, 161, 161, 175, 175, 182, 182, 188, 188, 198, 198, 211, 211, 215, 215, 220, 220, 233, 233, 236, 236, 243, 243, 262, 262, 296, 296, 300, 300, 305, 305, 315, 315, 317, 317, 341, 341, 341, 341, 368, 368, 382, 382, 389, 389, 392, 392, 405, 405, 412, 412, 429, 429, 438, 438, 459, 459, 460, 460, 508, 508, 510, 510, 517, 517, 589, 589, 591, 591, 621, 621, 634, 634, 637, 637, 654, 654], "q = (1/2, 1/2, 0)": [39, 39, 39, 39, 47, 47, 47, 47, 58, 58, 58, 58, 68, 68, 68, 68, 88, 88, 88, 88, 119, 119, 119, 119, 133, 133, 133, 133, 153, 153, 153, 153, 168, 168, 168, 168, 182, 182, 182, 182, 186, 186, 186, 186, 216, 216, 216, 216, 237, 237, 237, 237, 258, 258, 258, 258, 298, 298, 298, 298, 316, 316, 316, 316, 329, 329, 329, 329, 340, 340, 340, 340, 381, 381, 381, 381, 405, 405, 405, 405, 420, 420, 420, 420, 444, 444, 444, 444, 472, 472, 472, 472, 520, 520, 520, 520, 616, 616, 616, 616, 623, 623, 623, 623, 637, 637, 637, 637], "q = (0, 1/2, 1/2)": [44, 44, 49, 49, 54, 54, 55, 55, 55, 55, 67, 67, 67, 67, 70, 70, 81, 81, 85, 85, 102, 102, 112, 112, 122, 122, 135, 135, 142, 142, 150, 150, 164, 164, 173, 173, 177, 177, 191, 191, 202, 202, 216, 216, 217, 217, 218, 218, 227, 227, 241, 241, 252, 252, 268, 268, 276, 276, 301, 301, 302, 302, 313, 313, 319, 319, 340, 340, 346, 346, 371, 371, 385, 385, 386, 386, 392, 392, 408, 408, 410, 410, 427, 427, 439, 439, 458, 458, 472, 472, 482, 482, 500, 500, 518, 518, 612, 612, 615, 615, 622, 622, 623, 623, 634, 634, 643, 643], "q = (1/2, 1/2, 1/2)": [44, 44, 44, 44, 52, 52, 52, 52, 61, 61, 61, 61, 70, 70, 70, 70, 86, 86, 86, 86, 116, 116, 116, 116, 133, 133, 133, 133, 151, 151, 151, 151, 169, 169, 169, 169, 182, 182, 182, 182, 189, 189, 189, 189, 218, 218, 218, 218, 236, 236, 236, 236, 262, 262, 262, 262, 299, 299, 299, 299, 314, 314, 314, 314, 326, 326, 326, 326, 340, 340, 340, 340, 381, 381, 381, 381, 404, 404, 404, 404, 420, 420, 420, 420, 445, 445, 445, 445, 475, 475, 475, 475, 529, 529, 529, 529, 591, 591, 591, 591, 623, 623, 623, 623, 652, 652, 652, 652], "q = (1/2, 0, 1/2)": [44, 44, 44, 44, 46, 46, 51, 51, 58, 58, 64, 64, 73, 73, 76, 76, 97, 97, 104, 104, 104, 104, 122, 122, 127, 127, 135, 135, 144, 144, 146, 146, 157, 157, 173, 173, 173, 173, 180, 180, 198, 198, 206, 206, 214, 214, 215, 215, 219, 219, 227, 227, 256, 256, 268, 268, 269, 269, 304, 304, 321, 321, 324, 324, 324, 324, 331, 331, 336, 336, 346, 346, 351, 351, 368, 368, 376, 376, 390, 390, 401, 401, 435, 435, 437, 437, 439, 439, 512, 512, 530, 530, 552, 552, 566, 566, 567, 567, 572, 572, 605, 605, 608, 608, 617, 617, 693, 693]}, "dispersion_cm-1": {"(ζ, 0, 0)": {"ζ = 0": [-45, 0, 0, 0, 47, 47, 55, 55, 56, 57, 59, 62, 64, 65, 69, 70, 80, 93, "…", 617, 617, 654, 677, 696], "ζ = 1/4*": [-37, 20, 27, 48, 49, 50, 55, 55, 57, 57, 58, 60, 61, 65, 72, "…", 614, 617, 661, 670, 686], "ζ = 1/2": [-3, -3, 43, 43, 47, 47, 51, 51, 58, 58, 64, 64, 70, 70, 82, 82, 96, 96, 97, 97, 109, 109, 115, 115, 125, 125, 136, 136, 142, 142, "…", 592, 592, 597, 597, 609, 609, 644, 644, 673, 673]}, "(0, ζ, 0)": {"ζ = 0": [-45, 0, 0, 0, 47, 47, 55, 55, 56, 57, 59, 62, 64, 65, 69, 73, 81, "…", 610, 617, 634, 654, 690], "ζ = 1/4*": [13, 24, 45, 46, 49, 51, 52, 53, 55, 61, 63, 65, 66, 67, 68, "…", 624, 627, 639, 649, 678], "ζ = 1/2": [33, 33, 51, 51, 52, 52, 53, 53, 57, 57, 60, 60, 67, 67, 68, 68, 78, 78, 94, 94, 98, 98, 114, 114, 124, 124, 125, 125, 145, 145, "…", 591, 591, 621, 621, 635, 635, 637, 637, 654, 654]}, "(0, 0, ζ)": {"ζ = 0": [-45, 0, 0, 0, 47, 47, 55, 56, 57, 59, 61, 62, 64, 69, 70, 73, 74, "…", 617, 617, 653, 682, 690], "ζ = 1/4*": [-34, 0, 19, 32, 46, 49, 55, 55, 56, 57, 61, 63, 66, 66, 72, "…", 613, 618, 649, 684, 689], "ζ = 1/2": [-15, -15, 35, 35, 53, 53, 54, 54, 55, 55, 63, 63, 65, 65, 71, 71, 91, 91, 101, 101, 106, 106, 115, 115, 134, 134, 145, 145, 145, 145, 150, 150, "…", 592, 592, 598, 598, 608, 608, 635, 635, 687, 687]}}, "density_of_states": {"bin_width_cm-1": 40, "percent_of_modes": [1, 13, 7, 8, 8, 8, 6, 6, 8, 7, 7, 2, 4, 3, 3, 6, 2, 0], "percent_imaginary": 0.1}, "mean_frequency_cm-1": null, "zero_point_energy_meV_per_atom": null, "vibrational_entropy_J_per_K_mol_atoms": null, "isochoric_heat_capacity_J_per_K_mol_atoms": null}, "structure": {"cell": {"a": 6.987, "b": 7.144, "c": 10.174}, "sites": [["Cs", "4c", 0.0111, 0.25, 0.3711], ["Cu", "4c", 0.2212, 0.25, 0.7434], ["Al", "4a", 0, 0, 0], ["F", "4c", 0.0357, 0.25, 0.0379], ["F", "4c", 0.467, 0.25, 0.8214], ["F", "8d", 0.1504, 0.0204, 0.8578], ["F", "8d", 0.2065, 0.5529, 0.0976]], "relaxed_in": "r²SCAN", "starting_structure": "a calculated one from the Materials Project"}, "ground_state": {"method": "r²SCAN", "program": "our DFT code", "energy_above_hull_meV_per_atom": 0, "magnetic_order": "antiferromagnetic"}, "notes_on_the_results": {"notes": ["There are imaginary modes at 3 of the 8 wavevectors that were calculated. The lowest calculated mode is 45i cm⁻¹ at Γ. It has 70% of its kinetic energy on F, 17% on Al and 14% on Cs, and moves the atoms mostly along b. F moves furthest. So the crystal would distort at 0 K, unless zero-point motion prevents it. Heat can make such a structure stable, which harmonic phonons can't show.", "The sums over the modes don't count as values, since they need every mode to be real. With every imaginary mode, which is 0.1% of all, taken as a real one of the same size, the sums over the zone give a mean frequency of 287 cm⁻¹, a zero-point energy of 53.4 meV per atom, and at 298 K an entropy of 25.7 and a heat capacity of 20.6 J/(K·mol of atoms).", "The forces are those of its calculated antiferromagnetic order at 0 K.", "The remaining notes are on the crystal's structure and ground state.", "Without a U, the gap in r²SCAN of a compound with moments on an open d shell can be several times too narrow."]}, "run_times": {"this_property": ["Our DFT code, r²SCAN single point, 140 runs (spin-polarised): from 45 s (36 atoms, 64 k-points) to 3.4 min (72 atoms, 32 k-points) on 16 vCPUs (AMD EPYC), summing to 4.2 h.", "Our DFT code, PBEsol+U single point, 2 runs (36 atoms, 24 k-points, spin-polarised): 49 to 59 s each on 4 vCPUs (AMD EPYC).", "Our DFT code, PBEsol+U single point (36 atoms, 72 k-points, spin-polarised): 39 s on 16 vCPUs (AMD EPYC).", "Our DFT code, PBEsol+U search for the lowest filling of the orbitals (36 atoms, 8 k-points, spin-polarised, light settings): 3.0 min on 4 vCPUs (AMD EPYC).", "Our DFT code, PBEsol+U relaxation (36 atoms, 24 k-points, spin-polarised, 6 steps): 35 s on 16 vCPUs (AMD EPYC).", "Our DFT code, PBEsol+U single point with band energies, 3 runs (36 atoms, 72 k-points, spin-polarised): from 39 s (bands at 8 k-points) to 52 s (bands at 56 k-points) on 16 vCPUs (AMD EPYC), summing to 2.2 min.", "Our DFT code, PBEsol+U DFPT permittivity and Born charges with their ground state (36 atoms, 24 k-points, further k-points of its own for the field's response, spin-polarised): 95 s on 16 vCPUs (Intel Xeon).", "phonopy, phonon spectrum and thermal properties from given force constants (36 atoms): 7 s on 4 vCPUs (AMD EPYC).", "phonopy, phonon density of states from given force constants (36 atoms): 3 s on 4 vCPUs (AMD EPYC).", "phonopy, phonon dispersion from given force constants (36 atoms): 2 s on 4 vCPUs (AMD EPYC).", "Together these used 68 vCPU-hours."]}}